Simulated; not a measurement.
{"formula": "Mg3Pd", "space_group": "P6_3cm", "property": "optical response and colour of a metal", "method": {"name": "r²SCAN", "program": "dft", "known_error": "In our tests on 21 metals, its reflectance near 633 nm missed the measured one by 4 percentage points in the median, but by 19 to 28 in copper, TiN and AuAl₂, and in an earlier test by 38 in VN."}, "notes": ["The spectrum is that of independent particles, without local fields or spin–orbit coupling. The free electrons' damping isn't calculated, but taken as 0.1 eV. The transitions between bands are smeared by 0.1 eV, and their lifetimes, which would smooth peaks and dips, are left out.", "A reflectance is a flat surface's at normal incidence, and the colour is that of its mirror reflection in daylight. They and ε are means over polarisations. The film is free-standing and has that mean ε, and the sunlight is AM1.5G. The sphere is far smaller than the wavelength, and a value for a range is a mean over photon energy. The dip is the lowest clear local minimum from 390 to 750 nm, and its place is only rough.", "The lowest plasmon is taken as the first energy at which ε₁ rises through zero with an ε₂ under 2, or under 5 if that zero is sharp. The strongest peak of energy loss can lie far higher. Over 8 eV ε₁ often grazes zero, so the plasmon can be many eV wide, and another zero could have counted. Its energy hasn't been tested against measurement."], "values": {"unscreened_plasma_energy_of_free_electrons_eV": 5.42, "least_unscreened_plasma_energy_over_polarisations_eV": 5.33, "polarisation_of_plasmon_and_onset": "none, as they are those of the mean ε", "lowest_plasmon_eV": 11.19, "interband_onset_eV": null, "reflectance_percent": {"450 nm": 69, "550 nm": 70, "633 nm": 74, "650 nm": 74}, "permittivity_at_633_nm": {"ε1": -14, "ε2": 12}, "dip_in_reflectance": {"wavelength_nm": 400, "reflectance_percent": 56}, "interband_ε2": {"0.5 eV": 96, "0.75 eV": 50, "1 eV": 26, "1.25 eV": 13, "1.5 eV": 7.9, "2 eV": 11, "3 eV": 5.9, "5 eV": 2.3}, "plasmonic_quality_−ε1/ε2_at_633_nm": 1.2, "colour_CIELAB": {"L*": 88, "a*": 1, "b*": 2, "C*": 2}, "sunlight_absorbed_by_an_opaque_piece_percent": 21, "daylight_through_a_10_nm_film_percent": 34, "width_of_hyperbolic_range_eV": 0.0, "absorption_of_a_small_sphere_in_water_um2_per_um3": {"400 to 700 nm": 24, "700 to 1350 nm": 2.9}, "mean_interband_ε2_from_800_to_2500_nm": 33}, "structure": {"cell": {"a": 7.957, "c": 8.398}, "sites": [["Mg", "2a", 0, 0, 0], ["Mg", "4b", "1/3", "2/3", 0.1222], ["Mg", "6c", 0.2795, 0, 0.243], ["Mg", "6c", 0.3771, 0, 0.9003], ["Pd", "6c", 0.3279, 0, 0.5721]], "relaxed_in": "r²SCAN", "starting_structure": "a measured one from the Crystallography Open Database"}, "ground_state": {"method": "r²SCAN", "program": "dft", "energy_above_hull_meV_per_atom": 3, "magnetic_order": "none"}, "notes_on_the_results": {"notes": ["The DFT code found the electrons' ground state again for the spectrum, with its own PAW datasets, at the structure that an earlier build had relaxed. The spectrum's ε₁ includes, at each photon energy, the part from the empty bands above those that are summed, and from the atoms' cores where their datasets allow that.", "The free electrons' plasma energy is 5.42 eV (5.3 across c and 5.6 along c). With the transitions between bands, the lowest plasmon lies at 11.19 eV, where the mean ε₁ rises through zero and ε₂, with the free electrons' part, is 0.84.", "Up to 8 eV, the mean ε₂ of the transitions between bands has local peaks of 13 at 1.8 eV and 7.0 at 3.2 eV. It is already over 1 at 0.3 eV, the lowest energy that is looked at, so no onset is given. A clear window, in which it stays under 1 just above the plasmon, is looked for only where the plasmon lies under 5 eV.", "At 633 nm, depending on the polarisation, it reflects 73% across c and 76% along c, a contrast of 3 points.", "Between 0.5 and 5 eV, a small sphere of it in water absorbs with its most prominent peak at 4.96 eV, where its cross-section for each volume is 213 μm² per μm³ and ε is −2.9 + 2.2i. The sphere's plasmon needs ε₁ near −3.5 and a small ε₂."]}, "run_times": {"this_property": ["r²SCAN single point with independent-particle optics (24 atoms, 6×6×6 k-mesh, 165 empty bands, k·p interpolation between the k-points): 3.8 min on 16 vCPUs (Intel Xeon)."]}}